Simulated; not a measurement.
{"formula": "Mg3Rh4Sb", "space_group": "R-3m", "property": "surface energy and work function", "of": {"face": "(0 0 0 1)", "terminations": ["half a plane of Rh, with Sb at 0.84 Å beneath it as cut", "half a plane of Rh, with Mg at 1.06 Å beneath it as cut"]}, "method": {"name": "r²SCAN on a slab", "program": "dft", "known_error": "In our r²SCAN tests, work functions were 0.2 eV too low on average and up to 0.7 (37 faces of 16 crystals), and five elements' mean surface energies within 21% of measurement; compounds' are untested."}, "notes": ["The surface stress is rough: in our test on one face of a metal, it went from 0.8 to 1.9 N/m with the mesh and the thickness.", "The cut leaves half of one plane on each side, and a face that ends in a whole plane can have very different values.", "The slab's two sides differ, so its energy and stress are their means, and any pair of numbers is in the order of the terminations.", "The slab is bare and stoichiometric. A learned potential (PET-OMat) chose its cut and starting positions, from which r²SCAN relaxed it, with its middle held. A reconstruction may have been missed, and no other thickness was tried.", "The values leave out spin–orbit coupling."], "caution": "The crystal's structure or ground state is in some doubt; see the notes after the results.", "values": {"mean_surface_energy_J_per_m2": 1.87, "work_function_eV": [4.71, 4.1], "mean_tensile_surface_stress_averaged_over_directions_N_per_m": 1.8, "outer_atoms_move_out_from_slab_middle_A": [{"Rh": -0.28}, {"Rh": -0.37}]}, "structure": {"cell": {"a": 4.41, "c": 21.556}, "sites": [["Mg", "3a", 0, 0, 0], ["Mg", "6c", 0, 0, 0.2549], ["Rh", "6c", 0, 0, 0.1278], ["Rh", "6c", 0, 0, 0.378], ["Sb", "3b", 0, 0, 0.5]], "relaxed_in": "r²SCAN", "starting_structure": "a calculated one from the Alexandria database", "slab": {"atoms": 32, "thickness_A": 14.4, "surface_cell": {"a": 4.41, "b": 7.64, "gamma": 90.0}}}, "ground_state": {"method": "r²SCAN", "program": "dft", "energy_above_hull_meV_per_atom": 14, "magnetic_order": "none"}, "notes_on_the_results": {"notes": ["The cut breaks 20.8 Mg–Rh (2.74 to 2.76 Å), 17.8 Rh–Rh (3.05 to 3.11 Å) and 14.8 Rh–Sb (2.63 to 2.68 Å) bonds per nm², for the two new faces together.", "Another cut of this face gives 1.8 J/m², as the mean of its two sides.", "The remaining notes are on the crystal's structure and ground state.", "The crystal lies 14 meV per atom above another structure of this formula, one from our own calculations in space group Im-3m."]}, "run_times": {"this_property": ["The learned potential PET-OMat, first guess at the structure, which DFT may not use (8 atoms): 10 s on 4 vCPUs (Intel Xeon).", "The learned potential PET-OMat, screening and relaxations of candidate slabs, 3 runs (at most 112 atoms): from 27 s (1 face) to 1.8 min (15 faces) on 16 vCPUs (Intel Xeon), summing to 2.8 min.", "r²SCAN relaxation in a fixed cell, 4 runs (cell with vacuum): from 42 s (40 atoms, 25 k-points, 4 steps) to 2.2 min (48 atoms, 27 k-points, 5 steps) on 16 vCPUs (Intel Xeon), summing to 6.1 min.", "r²SCAN relaxation in a fixed cell (16 atoms, 81 k-points, cell with vacuum, 4 steps): 41 s on 4 vCPUs (Intel Xeon 6975P-C).", "r²SCAN single point, 7 runs: from 40 s (32 atoms, 104 k-points, cell with vacuum) to 2.3 min (16 atoms, 936 k-points) on 16 vCPUs, summing to 10 min.", "r²SCAN single point, 3 runs: from 48 s (16 atoms, 169 k-points, cell with vacuum) to 95 s (8 atoms, 1,920 k-points) on 4 vCPUs (Intel Xeon 6975P-C), summing to 3.3 min.", "Together these used 5.3 vCPU-hours.", "These runs were for 5 cuts of its faces together."]}}